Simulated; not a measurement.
{"formula": "C10H18CaCl2F2N2O4", "space_group": "P2_1", "property": "electric field gradients and quadrupole couplings", "method": {"name": "r²SCAN+rVV10", "program": "dft", "known_error": "In our tests on 74 crystals, 83 quadrupole couplings of various elements lay typically 10% from the measured ones, and within 25% four times in five, though small ones can be far off."}, "notes": ["The gradients are for atoms at rest. Vzz is the tensor's principal value of largest size. A coupling is the size of eQVzz/h, for the isotope's tabulated quadrupole moment Q (Stone, IAEA, INDC(NDS)-0833, 2021). A site's number counts its element's sites in the structure's order.", "Our tests had no ²H, and no ¹⁴N in a molecule. Where water or a CH₃, NH₃ or NH₄ group turns, a measured coupling is an average, and can be far smaller.", "The remaining notes are on the crystal's structure and ground state.", "The gap in r²SCAN+rVV10 is typically 20 to 30% too narrow, by our tests."], "caution": "Some of these results are doubtful; see the notes after them.", "structure": {"cell": {"a": 5.842, "b": 8.927, "c": 16.138, "beta": 97.94}, "sites": [["Ca", "2a", 0.0452, -0.0089, 0.1165], ["C", "2a", 0.0167, 0.4752, 0.5716], ["C", "2a", 0.1121, 0.9946, 0.5015], ["C", "2a", 0.1781, 0.6834, 0.6664], ["C", "2a", 0.2492, 0.8151, 0.8377], ["C", "2a", 0.2267, 0.5656, 0.601], ["C", "2a", 0.3113, 0.4531, 0.3099], ["C", "2a", 0.4432, 0.8133, 0.7829], ["C", "2a", 0.4898, 0.9625, 0.7417], ["C", "2a", 0.4276, 0.4741, 0.6473], ["C", "2a", 0.4647, 0.0758, 0.2837], ["O", "2a", 0.1716, 0.6941, 0.8599], ["O", "2a", 0.2782, 0.0543, 0.2387], ["O", "2a", 0.2949, 0.1175, 0.038], ["O", "2a", 0.3048, 0.8039, 0.0885], ["N", "2a", 0.1711, 0.9456, 0.8602], ["N", "2a", 0.3965, 0.6941, 0.7217], ["H", "2a", -0.0401, 0.3929, 0.6137], ["H", "2a", 0.0474, 0.947, 0.8988], ["H", "2a", 0.0415, 0.6462, 0.7017], ["H", "2a", 0.1291, 0.7917, 0.6381], ["H", "2a", 0.224, 0.0465, 0.8405], ["H", "2a", 0.2736, 0.7013, 0.0699], ["H", "2a", 0.1517, 0.4214, 0.2704], ["H", "2a", 0.3057, 0.224, 0.0261], ["H", "2a", 0.4286, 0.0691, 1.0197], ["H", "2a", 0.3326, 1.0028, 0.7034], ["H", "2a", 0.2854, 0.6239, 0.5482], ["H", "2a", 0.2825, 0.5617, 0.3377], ["H", "2a", 0.4628, 0.8031, 0.1184], ["H", "2a", 0.3668, 0.3748, 0.6775], ["H", "2a", 0.3451, 0.3712, 0.3604], ["H", "2a", 0.4454, 0.9391, 0.3921], ["H", "2a", 0.4014, 0.2792, 0.1755], ["H", "2a", 0.5331, 0.0452, 0.7913], ["Cl", "2a", 0.2032, 0.2928, 0.8073], ["Cl", "2a", 0.2618, 0.4658, 0.0287], ["F", "2a", 0.0719, 1.0907, 0.5602], ["F", "2a", 0.3054, 0.9198, 0.5275]], "relaxed_in": "r²SCAN+rVV10", "starting_structure": "a measured one from the Crystallography Open Database"}, "values": {"sites": {"Ca": {"Vzz_1e21_V_per_m2": 1.42, "asymmetry": 0.99, "isotope": "43Ca", "quadrupole_coupling_size_MHz": 1.4, "highest_NQR_line_MHz": 0.268}, "C1": {"Vzz_1e21_V_per_m2": 0.8, "asymmetry": 0.54}, "C2": {"Vzz_1e21_V_per_m2": 4.55, "asymmetry": 0.2}, "C3": {"Vzz_1e21_V_per_m2": 3.0, "asymmetry": 0.4}, "C4": {"Vzz_1e21_V_per_m2": 3.72, "asymmetry": 0.33}, "C5": {"Vzz_1e21_V_per_m2": -0.93, "asymmetry": 0.25}, "C6": {"Vzz_1e21_V_per_m2": 0.66, "asymmetry": 0.26}, "C7": {"Vzz_1e21_V_per_m2": 2.95, "asymmetry": 0.5}, "C8": {"Vzz_1e21_V_per_m2": 0.95, "asymmetry": 0.6}, "C9": {"Vzz_1e21_V_per_m2": -1.05, "asymmetry": 0.89}, "C10": {"Vzz_1e21_V_per_m2": 3.65, "asymmetry": 0.51}, "O1": {"Vzz_1e21_V_per_m2": -13.3, "asymmetry": 0.62, "isotope": "17O", "quadrupole_coupling_size_MHz": 8.26, "highest_NQR_line_MHz": 2.33}, "O2": {"Vzz_1e21_V_per_m2": -13.2, "asymmetry": 0.61, "isotope": "17O", "quadrupole_coupling_size_MHz": 8.18, "highest_NQR_line_MHz": 2.31}, "O3": {"Vzz_1e21_V_per_m2": -14.6, "asymmetry": 0.76, "isotope": "17O", "quadrupole_coupling_size_MHz": 9.02, "highest_NQR_line_MHz": 2.48}, "O4": {"Vzz_1e21_V_per_m2": -14.4, "asymmetry": 0.77, "isotope": "17O", "quadrupole_coupling_size_MHz": 8.91, "highest_NQR_line_MHz": 2.45}, "N1": {"Vzz_1e21_V_per_m2": -5.59, "asymmetry": 0.34, "isotope": "14N", "quadrupole_coupling_size_MHz": 2.76, "highest_NQR_line_MHz": 2.31}, "N2": {"Vzz_1e21_V_per_m2": -8.03, "asymmetry": 0.11, "isotope": "14N", "quadrupole_coupling_size_MHz": 3.97, "highest_NQR_line_MHz": 3.09}, "H1": {"Vzz_1e21_V_per_m2": 2.85, "asymmetry": 0.1, "isotope": "2H", "quadrupole_coupling_size_MHz": 0.197, "highest_NQR_line_MHz": 0.152}, "H2": {"Vzz_1e21_V_per_m2": 3.27, "asymmetry": 0.15, "isotope": "2H", "quadrupole_coupling_size_MHz": 0.226, "highest_NQR_line_MHz": 0.178}, "H3": {"Vzz_1e21_V_per_m2": 2.57, "asymmetry": 0.05, "isotope": "2H", "quadrupole_coupling_size_MHz": 0.177, "highest_NQR_line_MHz": 0.135}, "H4": {"Vzz_1e21_V_per_m2": 2.76, "asymmetry": 0.06, "isotope": "2H", "quadrupole_coupling_size_MHz": 0.191, "highest_NQR_line_MHz": 0.146}, "H5": {"Vzz_1e21_V_per_m2": 3.28, "asymmetry": 0.16, "isotope": "2H", "quadrupole_coupling_size_MHz": 0.227, "highest_NQR_line_MHz": 0.179}, "H6": {"Vzz_1e21_V_per_m2": 3.82, "asymmetry": 0.13, "isotope": "2H", "quadrupole_coupling_size_MHz": 0.264, "highest_NQR_line_MHz": 0.206}, "H7": {"Vzz_1e21_V_per_m2": 2.8, "asymmetry": 0.04, "isotope": "2H", "quadrupole_coupling_size_MHz": 0.194, "highest_NQR_line_MHz": 0.147}, "H8": {"Vzz_1e21_V_per_m2": 3.77, "asymmetry": 0.12, "isotope": "2H", "quadrupole_coupling_size_MHz": 0.261, "highest_NQR_line_MHz": 0.204}, "H9": {"Vzz_1e21_V_per_m2": 3.82, "asymmetry": 0.13, "isotope": "2H", "quadrupole_coupling_size_MHz": 0.264, "highest_NQR_line_MHz": 0.207}, "H10": {"Vzz_1e21_V_per_m2": 2.72, "asymmetry": 0.04, "isotope": "2H", "quadrupole_coupling_size_MHz": 0.188, "highest_NQR_line_MHz": 0.143}, "H11": {"Vzz_1e21_V_per_m2": 2.71, "asymmetry": 0.02, "isotope": "2H", "quadrupole_coupling_size_MHz": 0.187, "highest_NQR_line_MHz": 0.141}, "H12": {"Vzz_1e21_V_per_m2": 2.84, "asymmetry": 0.03, "isotope": "2H", "quadrupole_coupling_size_MHz": 0.196, "highest_NQR_line_MHz": 0.148}, "H13": {"Vzz_1e21_V_per_m2": 3.52, "asymmetry": 0.14, "isotope": "2H", "quadrupole_coupling_size_MHz": 0.243, "highest_NQR_line_MHz": 0.191}, "H14": {"Vzz_1e21_V_per_m2": 2.6, "asymmetry": 0.04, "isotope": "2H", "quadrupole_coupling_size_MHz": 0.18, "highest_NQR_line_MHz": 0.137}, "H15": {"Vzz_1e21_V_per_m2": 2.83, "asymmetry": 0.03, "isotope": "2H", "quadrupole_coupling_size_MHz": 0.195, "highest_NQR_line_MHz": 0.148}, "H16": {"Vzz_1e21_V_per_m2": 2.85, "asymmetry": 0.03, "isotope": "2H", "quadrupole_coupling_size_MHz": 0.197, "highest_NQR_line_MHz": 0.149}, "H17": {"Vzz_1e21_V_per_m2": 2.59, "asymmetry": 0.03, "isotope": "2H", "quadrupole_coupling_size_MHz": 0.179, "highest_NQR_line_MHz": 0.135}, "H18": {"Vzz_1e21_V_per_m2": 2.72, "asymmetry": 0.05, "isotope": "2H", "quadrupole_coupling_size_MHz": 0.188, "highest_NQR_line_MHz": 0.143}, "Cl1": {"Vzz_1e21_V_per_m2": -1.81, "asymmetry": 0.86, "Vzz_axis": "at 80° to the line to its nearest atom, an H", "isotope": "35Cl", "quadrupole_coupling_size_MHz": 3.57, "highest_NQR_line_MHz": 1.99}, "Cl2": {"Vzz_1e21_V_per_m2": 1.91, "asymmetry": 0.37, "Vzz_axis": "at 26° to the line to its nearest atom, an H", "isotope": "35Cl", "quadrupole_coupling_size_MHz": 3.77, "highest_NQR_line_MHz": 1.93}, "F1": {"Vzz_1e21_V_per_m2": 27.0, "asymmetry": 0.1}, "F2": {"Vzz_1e21_V_per_m2": 27.0, "asymmetry": 0.11}}}, "ground_state": {"method": "r²SCAN+rVV10", "program": "dft", "energy_above_hull_meV_per_atom": 206, "magnetic_order": "none"}, "notes_on_the_results": {"notes": ["By Löwdin's projections, Cl1's p orbital along the axis of Vzz holds 1.91 electrons, and the two across it 1.87 each on average; Cl2's p orbital along the axis of Vzz holds 1.85 electrons, and the two across it 1.88 each on average. These counts move charge from anions to cations, so they compare only between sites with like neighbours, and to about 0.03 electron. In our tests an imbalance of under 0.2 electron followed the gradient poorly.", "Where the asymmetry is near 1, Vzz's sign and axis say little.", "The remaining notes are on the crystal's structure and ground state.", "The crystal's relaxation moved far from the starting structure.", "Its volume ends 8% smaller than in the measured structure from which it began. The calculation leaves out thermal and zero-point expansion."]}, "run_times": {"this_property": ["r²SCAN+rVV10 single point with electric field gradients (78 atoms, 60 k-points): 51 s on 16 vCPUs (AMD EPYC).", "r²SCAN+rVV10 single point (78 atoms, 60 k-points): 87 s on 16 vCPUs (AMD EPYC).", "Together these used 37 vCPU-minutes."]}}